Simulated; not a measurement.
{"formula": "AgAlO2", "space_group": "P6_3/mmc", "property": "Seebeck coefficient against doping and temperature", "of": {"carriers": "electrons"}, "method": {"name": "Boltzmann equation at a constant relaxation time, on r²SCAN's bands with spin–orbit coupling", "program": "The DFT code and BoltzTraP2 26.3.1", "known_error": "In our only tests with gaps over 1 eV in r²SCAN, on three oxides and TiCoSb, whose gaps reach 2.2 eV, it fell short of all 14 measured coefficients, typically by a third. Our checks add no k-points between the lines that a note describes, so a value can occasionally be off by several times what they show, above all where many bands cross near an edge, as in a supercell."}, "notes": ["Each mass is that of one parabolic band with as many electrons and the same conductivity or Seebeck coefficient.", "The values without an axis are for grains of all orientations side by side.", "While one sign of carrier conducts, the coefficient depends on how the relaxation time changes with energy, and not on its length. The second set of values has scattering in proportion to the density of states, which in doped crystals missed measurements by more, nearly always falling short, and sometimes had the wrong sign.", "The highest power factor is sought among the dopings of 10¹⁷ to 10²¹ per cm³ that give the coefficient the carriers' own sign, and leave the Fermi level within 0.5 eV of the gap.", "Doping only moves the Fermi level in the static crystal's bands, which is crude at 10²¹ per cm³. Phonon drag and polarons are left out, and whether the crystal can be so doped or so heated isn't calculated.", "The remaining notes are on the crystal's structure and ground state.", "r²SCAN puts Cu's and Ag's filled d levels too high, so such a compound's gap is typically 0.8 to 1.5 eV too narrow, and can close."], "values": {"net_doping_per_cm3": [1e+18, 1e+19, 1e+20, 1e+21], "seebeck_coefficient_microvolt_per_K": {"300 K": [-438, -245, -89, -24], "600 K": [-533, -336, -157, -50], "900 K": [-591, -394, -206, -75]}, "seebeck_coefficient_with_scattering_by_density_of_states_microvolt_per_K": {"300 K": [-390, -199, -55, -6], "600 K": [-478, -282, -108, -15], "900 K": [-530, -334, -149, -26]}, "seebeck_coefficient_by_axis_microvolt_per_K": {"a": {"300 K": [-435, -242, -86, -22], "600 K": [-527, -331, -151, -44], "900 K": [-582, -385, -198, -66]}, "c": {"300 K": [-439, -246, -91, -25], "600 K": [-535, -339, -160, -53], "900 K": [-594, -397, -210, -78]}}, "conductivity_over_relaxation_time_1e18_per_ohm_m_s": {"300 K": [0.053, 0.52, 4.9, 37], "600 K": [0.05, 0.49, 4.7, 37], "900 K": [0.047, 0.47, 4.5, 36]}, "conductivity_over_relaxation_time_by_axis_1e18_per_ohm_m_s": {"a": {"300 K": [0.026, 0.26, 2.4, 16], "600 K": [0.024, 0.24, 2.2, 15], "900 K": [0.022, 0.22, 2.1, 15]}, "c": {"300 K": [0.1, 1.0, 9.9, 80], "600 K": [0.1, 1.0, 9.7, 80], "900 K": [0.096, 0.96, 9.4, 79]}}, "fermi_level_above_the_conduction_band_bottom_eV": {"300 K": [-0.07, 0.0, 0.11, 0.45], "600 K": [-0.19, -0.07, 0.09, 0.44], "900 K": [-0.34, -0.16, 0.05, 0.42]}, "conductivity_mass_in_electron_masses": {"300 K": [0.54, 0.54, 0.58, 0.76], "600 K": [0.57, 0.57, 0.6, 0.76], "900 K": [0.6, 0.6, 0.62, 0.77]}, "seebeck_mass_in_electron_masses": {"300 K": [0.65, 0.65, 0.68, 0.81], "600 K": [0.68, 0.68, 0.7, 0.85], "900 K": [0.71, 0.71, 0.73, 0.86]}, "highest_power_factor_over_relaxation_time_1e10_W_per_m_K2_s": {"300 K": 4.1, "600 K": 12, "900 K": 22}, "doping_at_that_power_factor_per_cm3": {"300 K": 5e+19, "600 K": 2e+20, "900 K": 3e+20}, "seebeck_coefficient_at_that_power_factor_microvolt_per_K": {"300 K": -132, "600 K": -124, "900 K": -131}, "gap_of_these_bands_eV": 1.89}, "structure": {"cell": {"a": 2.88, "c": 12.26}, "sites": [["Ag", "2c", "1/3", "2/3", 0.25], ["Al", "2a", 0, 0, 0], ["O", "4f", "1/3", "2/3", 0.0779]], "relaxed_in": "r²SCAN", "starting_structure": "a measured one from the Crystallography Open Database"}, "ground_state": {"method": "r²SCAN", "program": "dft", "energy_above_hull_meV_per_atom": 0, "magnetic_order": "none"}, "notes_on_the_results": {"notes": ["The bands have a gap of 1.89 eV, against a gap of 1.90 eV without spin–orbit coupling.", "The sums count the calculated bands' states within 1.2 eV of the band edges, with BoltzTraP2's limit on the Fermi function's argument (fd._FD_XMAX) set to 60. For the second set, our script finds the mean squared velocity at each energy in bins of 0.005 meV, on up to eight randomly shifted k-meshes.", "BoltzTraP2 interpolated the bands from 787 k-points that symmetry leaves distinct, and misses further points near the edges by about 1 meV. The crystal's lattice planes lie up to 12.3 Å apart, so each k-point near a band edge was put on a line of 12 across the zone, at right angles to those planes. As a check, the sums were repeated with lines of half as many, and with a Fourier series that is smoother from one line to the next, each time with other random shifts. That changes the given tables of Seebeck coefficients and conductivities by 4% or less, with a coefficient's size taken as at least 86 μV/K and at most 500."]}, "run_times": {"this_property": ["r²SCAN+SOC single point with band energies, 5 runs (8 atoms, 128 k-points): from 11 s (bands at 42 k-points) to 80 s (bands at 223 k-points) on 4 vCPUs, summing to 3.7 min.", "BoltzTraP2, band interpolation and Boltzmann transport, 3 runs (8 atoms, 4 bands): from 15 s to 15 s (both of those: 787 irreducible k-points) on 4 vCPUs (Intel Xeon), summing to 45 s.", "Together these used 18 vCPU-minutes."]}}